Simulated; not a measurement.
{"formula": "TeSeO4", "space_group": "Pmmn", "property": "one free layer's structure and bands, and the energy to peel it off the crystal", "method": {"name": "r²SCAN+rVV10, with HSE06 for the gap that is marked so", "program": "dft", "known_error": "In our tests its exfoliation energies lay within the wide scatter of measurements for three crystals and 35% under the one measurement for a fourth, the gaps of 11 monolayers were on average a fifth narrower than tunnelling spectra give on a substrate (which itself narrows them), and the ionisation energies of three dichalcogenides were within 0.15 eV of the usual values on a substrate, so that with the narrow gaps their affinities came out 0.4 to 0.6 eV too large, while wide-gap BN's ionisation energy was 1.5 eV too small. Those tests were all without HSE06."}, "notes": ["The layer's other figures leave out spin–orbit coupling.", "The shortest contact between the crystal's layers is Te–O.", "The layer was relaxed with about 14 Å of vacuum between its images, keeping its symmetry, and wasn't tested for distortions or unstable vibrations. Its cell is converged to about 0.3% by its stress, with any steps made between relaxations in fixed cells.", "The space group and the ground state are the bulk crystal's, as are the sizes of the errors in the later notes, though their warnings about the method hold for the layer too.", "The remaining notes are on the crystal's structure and ground state.", "The gap in r²SCAN+rVV10 is typically 20 to 30% too narrow, by our tests."], "caution": "Some of these results are doubtful; see the notes after them.", "structure": {"free_layer": {"layer_group_in_its_standard_setting": "pmmn", "cell": {"a": 6.719, "b": 6.718, "gamma": 90.0}, "columns": ["element", "x", "y", "height_Å"], "atoms": [["Te", 0.25, 0.75, -1.093], ["Te", 0.75, 0.25, 1.093], ["Se", 0.25, 0.25, -0.115], ["Se", 0.75, 0.75, 0.115], ["O", 0.25, 0.062, -1.237], ["O", 0.25, 0.438, -1.237], ["O", 0.5513, 0.25, -0.198], ["O", 0.9487, 0.25, -0.198], ["O", 0.0513, 0.75, 0.198], ["O", 0.4487, 0.75, 0.198], ["O", 0.75, 0.562, 1.237], ["O", 0.75, 0.938, 1.237]], "relaxed_in": "r²SCAN+rVV10"}, "bulk_crystal": {"origin_choice": 2, "cell": {"a": 6.686, "b": 6.771, "c": 4.1}, "sites": [["Te", "2a", 0.25, 0.25, 0.2202], ["Se", "2b", 0.25, 0.75, 0.469], ["O", "4e", 0.25, 0.5642, 0.1889], ["O", "4f", 0.0524, 0.25, 0.5445]], "relaxed_in": "r²SCAN+rVV10", "starting_structure": "a calculated one from the Alexandria database"}}, "values": {"exfoliation_energy_meV_per_Å2": 29.5, "exfoliation_energy_meV_per_atom": 111, "layer_band_gap_eV": 4.1, "layer_gap_is_direct": true, "layer_valence_top_at": "a point 0.8 of the way from Γ to X", "layer_conduction_bottom_at": "a point 0.8 of the way from Γ to X", "layer_band_gap_hse06_eV": 4.98, "layer_band_gap_with_spin_orbit_eV": 4.08, "layer_ionisation_energy_eV": 6.83, "layer_electron_affinity_eV": 2.73, "layer_magnetic_order": "none", "layer_thickness_between_outermost_nuclei_Å": 2.47, "layer_strain_when_freed_percent": {"least": -0.8, "greatest": 0.5}, "layer_spacing_in_the_crystal_Å": 4.1, "shortest_contact_between_layers_Å": 3.07}, "ground_state": {"method": "r²SCAN+rVV10", "program": "dft", "energy_above_hull_meV_per_atom": 94, "magnetic_order": "none"}, "notes_on_the_results": {"notes": ["Where the edges lie is less sure than the gap, since other valleys may come close.", "In HSE06, by the DFT code, at the same positions and without spin–orbit coupling, the layer's gap is 4.98 eV, direct or nearly so. The crystal's gap in HSE06 is 3.85 eV.", "In the DFT code's r²SCAN+rVV10, the layer's gap is 4.08 eV with spin–orbit coupling and 4.10 eV without.", "The remaining notes are on the crystal's structure and ground state.", "The crystal lies 94 meV per atom above another structure of this formula, one from the Materials Project in space group Cc, whose strongest bonds, judged by their lengths, form a three-dimensional network."]}, "run_times": {"this_property": ["r²SCAN+rVV10 single point, 9 runs (12 atoms): from 9 s (112 k-points) to 16 s (16 k-points, cell with vacuum) on 4 vCPUs (AMD EPYC), summing to 1.9 min.", "r²SCAN+rVV10 relaxation in a fixed cell, 4 runs (12 atoms, 16 k-points, cell with vacuum): from 9 s (5 steps) to 12 s (7 steps) on 16 vCPUs (AMD EPYC), summing to 42 s.", "r²SCAN+rVV10 single point with band energies, 6 runs (12 atoms, 16 k-points, cell with vacuum): from 9 s (bands at 26 k-points) to 15 s (bands at 43 k-points) on 16 vCPUs (AMD EPYC), summing to 80 s.", "HSE06 single point with band energies (12 atoms, 8 k-points, bands at 5 k-points, cell with vacuum): 18 s on 32 vCPUs (AMD EPYC).", "HSE06 single point with band energies (12 atoms, 54 k-points, bands at 7 k-points): 17 s on 16 vCPUs (AMD EPYC).", "r²SCAN+rVV10+SOC single point with band energies (12 atoms, 8 k-points, bands at 15 k-points, cell with vacuum): 27 s on 16 vCPUs (AMD EPYC).", "Together these used 61 vCPU-minutes."]}}